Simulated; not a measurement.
{"formula": "C6H7NO2", "space_group": "P-1", "property": "refractive index and optical absorption", "method": {"name": "r²SCAN+rVV10 by independent particles, moved to HSE06's gap, without excitons, local fields, phonons or spin–orbit coupling", "program": "dft", "known_error": "In our tests on three crystals of molecules or rare-gas atoms the refractive index was 6 to 9% too high, partly because their relaxed cells are denser than the measured ones."}, "notes": ["Local fields, which are strong in a molecule or a molecular ion, would lower the index most along its bonds, and can halve the birefringence, though they hardly changed a carbonate's.", "The onsets rest on HSE06's gap, which is too narrow in such crystals, and leave out excitons, which lower a real edge and so take back much of that error, or reverse it. In our two tests, that gap lay 0.3 and 0.4 eV above the measured edge of absorption.", "Coordinates of k are in the reciprocal axes of the conventional cell.", "The remaining notes are on the crystal's structure and ground state.", "In a crystal of molecules, the gap in r²SCAN+rVV10 was typically 35 to 45% narrower than by G₀W₀ in our tests."], "structure": {"cell": {"a": 6.229, "b": 6.771, "c": 7.525, "alpha": 84.8, "beta": 69.85, "gamma": 66.7}, "sites": [["C", "2i", 0.0315, 0.2066, 0.1704], ["C", "2i", 0.0675, 0.2247, 0.9781], ["C", "2i", 0.1775, 0.1991, 0.4464], ["C", "2i", 0.2032, 0.226, 0.2391], ["C", "2i", 0.4041, 0.2631, 0.1103], ["C", "2i", 0.428, 0.2753, 0.9202], ["H", "2i", 0.0627, 0.7869, 0.082], ["H", "2i", 0.1285, 0.8208, 0.7335], ["H", "2i", 0.1603, 0.5871, 0.4583], ["H", "2i", 0.2675, 0.0268, 0.4672], ["H", "2i", 0.2879, 0.2892, 0.6295], ["H", "2i", 0.4142, 0.7017, 0.1846], ["H", "2i", 0.4597, 0.719, 0.8413], ["O", "2i", 0.0706, 0.7388, 0.4352], ["O", "2i", 0.2978, 0.3148, 0.4924], ["N", "2i", 0.2627, 0.2565, 0.8544]], "relaxed_in": "r²SCAN+rVV10", "starting_structure": "a measured one from the Crystallography Open Database"}, "values": {"refractive_index_at_long_wavelengths": 1.72, "electronic_permittivity": 2.95, "refractive_index_at_589_nm": 1.75, "refractive_index_at_589_nm_by_polarisation": {"nearly perpendicular to the ac plane": 1.54, "at 14° from a": 1.84, "at 9° from c": 1.85}, "birefringence_at_long_wavelengths": 0.29, "birefringence_at_589_nm": 0.317, "abbe_number": 32, "onset_of_direct_absorption_at_1_per_μm_eV": 5.34, "onset_above_band_gap_eV": 0.3, "onset_of_direct_absorption_at_10_per_μm_eV": 5.5, "direct_absorption_at_589_nm_per_μm": 0, "efficiency_of_an_ideal_solar_cell_0.5_μm_thick_by_direct_absorption_percent": 0.0}, "ground_state": {"method": "r²SCAN+rVV10", "program": "dft", "energy_above_hull_meV_per_atom": 205, "magnetic_order": "none"}, "notes_on_the_results": {"notes": ["Every transition is moved up by 1.10 eV, which makes the least direct gap 5.25 eV, as in HSE06. The band gap in HSE06 is 5.04 eV, and without phonons nothing is absorbed between the two.", "The transition across r²SCAN+rVV10's least direct gap, at a point near k = (0.22, −0.1, 0.49), is weak: its Kane energy 2|p|²/m is 0.02 eV, as a mean over polarisations. The first transition at that point whose mean Kane energy is 1 eV or more lies 1.08 eV higher.", "Some polarisation reaches 1 per μm at 5.30 eV, and at 5.42 eV all of them do, a spread of 0.13 eV.", "Up to 12 eV, the mean ε₂, smoothed, has peaks of 5.5 at 6.6 eV and 0.65 at 8.9 eV.", "The remaining notes are on the crystal's structure and ground state.", "Its volume ends 5% smaller than in the measured structure from which it began. The calculation leaves out thermal and zero-point expansion.", "Another structure of this formula, a measured one (COD 2238639) in space group P2_1/c, made of separate C₆H₇O₂N molecules whose atoms are bonded differently, lies 73 meV per atom below the crystal."]}, "run_times": {"this_property": ["HSE06 single point with band energies, 2 runs (32 atoms, 3×3×3 k-mesh): 47 s (bands at 1 k-point) and 67 s (bands at 2 k-points) on 16 vCPUs (Intel Xeon).", "r²SCAN+rVV10 single point with independent-particle optics, 2 runs (32 atoms, 75 k-points): 21 s (1 k-point for the optics, 47 empty bands) and 2.4 min (72 empty bands) on 16 vCPUs.", "Together these used 74 vCPU-minutes."]}}